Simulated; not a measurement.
{"formula": "MgGeAs2", "space_group": "I-42d", "property": "core-level binding energy in X-ray photoemission", "of": {"line": "Ge 3d5/2"}, "method": {"name": "HSE06 without the valence electrons' spin–orbit coupling, with a core electron taken out of one atom in a supercell of 64 atoms, and the valence electrons relaxed (ΔSCF)", "program": "dft", "known_error": "In our tests without moments, this calculation in HSE06 put 15 measured lines of elements past Ti too low by 0.4 to 2.8 eV, so only differences between one element's crystals should be set against measurements."}, "notes": ["The hole leaves the supercell charged. The DFT code adds 0.18 eV for its periodic images, with the electrons' permittivity of 9.7 to 10.6 that it gives in r²SCAN.", "Counted from the valence band's top, an energy tells as much of that top as of the atom's charge, and a spectrum that is counted from the Fermi level would lie higher.", "The energies are the calculation's own, with no measured line to set their scale. In the supercell, the DFT code's search for a lower state of the electrons was off. Satellites, vibrations and surfaces are left out.", "The remaining notes are on the crystal's structure and ground state.", "The gap in r²SCAN is typically 20 to 30% too narrow, by our tests."], "values": {"binding_energy_from_the_valence_band_top_eV": 29.13, "counted_from": "the valence band's top"}, "structure": {"cell": {"a": 5.963, "c": 11.097}, "sites": [["Mg", "4a", 0, 0, 0], ["Ge", "4b", 0, 0, 0.5], ["As", "8d", 0.2753, 0.25, 0.125]], "relaxed_in": "r²SCAN", "starting_structure": "a calculated one from the Materials Project"}, "ground_state": {"method": "r²SCAN", "program": "dft", "energy_above_hull_meV_per_atom": 8, "magnetic_order": "none"}, "notes_on_the_results": {"notes": ["The same calculation in plain r²SCAN gives 30.13 eV. Part of that difference is the core's own, and alike in all of the element's crystals."]}, "run_times": {"this_property": ["HSE06 single point (8 atoms, 72 k-points): 41 s on 16 vCPUs (AMD EPYC).", "r²SCAN DFPT permittivity and Born charges with their ground state (8 atoms, 5×5×5 k-mesh, 8×8×8 non-uniform k-mesh for the field's response in a reduced basis): 3.4 min on 16 vCPUs (Intel Xeon).", "pydefect, image-charge correction: 2 s on 4 vCPUs (Intel Xeon).", "HSE06 ΔSCF core-level binding energy from a ground state and a spin-polarised core-hole run (64 atoms, 9 k-points): 65 min on 32 vCPUs (Intel Xeon).", "r²SCAN single point (8 atoms, 72 k-points): 7 s on 4 vCPUs (AMD EPYC).", "r²SCAN ΔSCF core-level binding energy from a ground state and a spin-polarised core-hole run (64 atoms, 9 k-points): 3.7 min on 16 vCPUs (AMD EPYC).", "Together these used 37 vCPU-hours."]}}